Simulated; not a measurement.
{"formula": "K4CdBr6", "space_group": "R-3c", "property": "infrared spectrum", "method": {"name": "r²SCAN+rVV10, from the harmonic vibrations at Γ and the Born charges, with the response to a field in r²SCAN", "program": "dft", "known_error": "In our tests of r²SCAN on 200 measured infrared and Raman lines of 41 crystals, half of the frequencies were within 1.6% and nine in ten within 7%, soft ones worst, but no intensity was compared with a measurement."}, "notes": ["By symmetry, the optical modes are 4A1g + 10Eg, seen in Raman spectra alone; 6A2u + 11Eu, seen in infrared spectra alone; and 5A1u + 6A2g, seen in neither.", "Only a few kinds of bond are examined in naming a mode's motion, so it may also stretch others.", "The lines are at their harmonic, transverse frequencies. Stability away from Γ wasn't calculated. Intensities are areas, averaged over directions and for a mole of the formula as it's written. A relative one has the largest as 100, and is null where symmetry forbids the line. Brackets give the direction of the field that is absorbed. Only the main shares of the kinetic energy are given.", "The remaining notes are on the crystal's structure and ground state.", "The gap of a halide in r²SCAN+rVV10 is typically 25 to 35% too narrow, by our tests."], "caution": "Some of these results are doubtful; see the notes after them.", "structure": {"cell": {"a": 12.6, "c": 15.493}, "sites": [["K", "6a", 0, 0, 0.25], ["K", "18e", 0.3823, 0, 0.25], ["Cd", "6b", 0, 0, 0], ["Br", "36f", 0.0344, 0.1955, 0.396]], "relaxed_in": "r²SCAN+rVV10", "starting_structure": "a calculated one from the Materials Cloud three-dimensional crystals database, as copied in the data set Massive Atomic Diversity"}, "values": {"infrared_active_lines": 17, "strongest_line_cm-1": 101, "its_intensity_km_per_mol": 222, "total_intensity_km_per_mol": 881, "highest_polar_longitudinal_frequency_cm-1": 183, "lines": [{"frequency_cm-1": 26, "symmetry": "Eg", "relative_intensity": null, "raman_active": true, "kinetic_energy": "Br 68%, K 32%", "motion": "turns CdBr₆ groups"}, {"frequency_cm-1": 49, "symmetry": "Eu (⊥ c)", "relative_intensity": 0, "raman_active": false, "kinetic_energy": "Br 67%, Cd 32%", "motion": "shifts CdBr₆ groups"}, {"frequency_cm-1": 52, "symmetry": "A1u", "relative_intensity": null, "raman_active": false, "kinetic_energy": "Br 59%, Cd 37%", "motion": "shifts CdBr₆ groups"}, {"frequency_cm-1": 53, "symmetry": "A2g", "relative_intensity": null, "raman_active": false, "kinetic_energy": "Br 96%", "motion": "turns CdBr₆ groups"}, {"frequency_cm-1": 53, "symmetry": "A2u (∥ c)", "relative_intensity": 0, "raman_active": false, "kinetic_energy": "Br 87%", "motion": "bends CdBr₆ groups"}, {"frequency_cm-1": 56, "symmetry": "A1g", "relative_intensity": null, "raman_active": true, "kinetic_energy": "Br 72%, K 28%", "motion": "turns CdBr₆ groups"}, {"frequency_cm-1": 64, "symmetry": "Eu (⊥ c)", "relative_intensity": 3, "raman_active": false, "kinetic_energy": "Br 65%, K 29%", "motion": "bends CdBr₆ groups"}, {"frequency_cm-1": 67, "symmetry": "Eg", "relative_intensity": null, "raman_active": true, "kinetic_energy": "Br 92%", "motion": "turns CdBr₆ groups"}, {"frequency_cm-1": 68, "symmetry": "A1u", "relative_intensity": null, "raman_active": false, "kinetic_energy": "Br 84%, K 15%", "motion": "bends CdBr₆ groups"}, {"frequency_cm-1": 70, "symmetry": "A2g", "relative_intensity": null, "raman_active": false, "kinetic_energy": "Br 70%, K 30%", "motion": "bends CdBr₆ groups"}, {"frequency_cm-1": 72, "symmetry": "Eu (⊥ c)", "relative_intensity": 4, "raman_active": false, "kinetic_energy": "Br 56%, K 25%, Cd 19%", "motion": "bends CdBr₆ groups"}, {"frequency_cm-1": 75, "symmetry": "Eu (⊥ c)", "relative_intensity": 7, "raman_active": false, "kinetic_energy": "K 45%, Br 35%, Cd 20%"}, {"frequency_cm-1": 78, "symmetry": "Eg", "relative_intensity": null, "raman_active": true, "kinetic_energy": "Br 78%, K 22%"}, {"frequency_cm-1": 80, "symmetry": "A1g", "relative_intensity": null, "raman_active": true, "kinetic_energy": "K 66%, Br 34%"}, {"frequency_cm-1": 81, "symmetry": "A2u (∥ c)", "relative_intensity": 1, "raman_active": false, "kinetic_energy": "Cd 38%, Br 37%, K 25%", "motion": "bends CdBr₆ groups"}, {"frequency_cm-1": 83, "symmetry": "Eg", "relative_intensity": null, "raman_active": true, "kinetic_energy": "K 54%, Br 46%"}, {"frequency_cm-1": 87, "symmetry": "Eu (⊥ c)", "relative_intensity": 12, "raman_active": false, "kinetic_energy": "K 49%, Br 44%"}, {"frequency_cm-1": 90, "symmetry": "Eg", "relative_intensity": null, "raman_active": true, "kinetic_energy": "K 50%, Br 50%"}, {"frequency_cm-1": 92, "symmetry": "A2g", "relative_intensity": null, "raman_active": false, "kinetic_energy": "K 88%"}, {"frequency_cm-1": 94, "symmetry": "A1u", "relative_intensity": null, "raman_active": false, "kinetic_energy": "K 62%, Br 37%"}, {"frequency_cm-1": 95, "symmetry": "Eg", "relative_intensity": null, "raman_active": true, "kinetic_energy": "Br 80%, K 20%"}, {"frequency_cm-1": 97, "symmetry": "Eu (⊥ c)", "relative_intensity": 0, "raman_active": false, "kinetic_energy": "Br 84%", "motion": "bends CdBr₆ groups"}, {"frequency_cm-1": 100, "symmetry": "Eg", "relative_intensity": null, "raman_active": true, "kinetic_energy": "Br 79%, K 21%", "motion": "stretches Cd–Br antisymmetrically"}, {"frequency_cm-1": 101, "symmetry": "Eu (⊥ c)", "relative_intensity": 100, "raman_active": false, "kinetic_energy": "K 62%, Br 32%"}, {"frequency_cm-1": 101, "symmetry": "A2u (∥ c)", "relative_intensity": 9, "raman_active": false, "kinetic_energy": "K 57%, Br 43%"}, {"frequency_cm-1": 107, "symmetry": "A1g", "relative_intensity": null, "raman_active": true, "kinetic_energy": "Br 95%", "motion": "bends CdBr₆ groups"}, {"frequency_cm-1": 108, "symmetry": "Eg", "relative_intensity": null, "raman_active": true, "kinetic_energy": "K 62%, Br 38%"}, {"frequency_cm-1": 111, "symmetry": "A1u", "relative_intensity": null, "raman_active": false, "kinetic_energy": "Br 59%, Cd 22%, K 18%", "motion": "bends CdBr₆ groups"}, {"frequency_cm-1": 113, "symmetry": "A2u (∥ c)", "relative_intensity": 21, "raman_active": false, "kinetic_energy": "K 91%"}, {"frequency_cm-1": 113, "symmetry": "Eu (⊥ c)", "relative_intensity": 55, "raman_active": false, "kinetic_energy": "K 66%, Br 30%"}, {"frequency_cm-1": 125, "symmetry": "Eg", "relative_intensity": null, "raman_active": true, "kinetic_energy": "K 69%, Br 31%"}, {"frequency_cm-1": 126, "symmetry": "A2u (∥ c)", "relative_intensity": 94, "raman_active": false, "kinetic_energy": "Br 44%, Cd 38%, K 19%", "motion": "stretches Cd–Br antisymmetrically"}, {"frequency_cm-1": 129, "symmetry": "Eu (⊥ c)", "relative_intensity": 7, "raman_active": false, "kinetic_energy": "Br 49%, K 36%"}, {"frequency_cm-1": 130, "symmetry": "A2g", "relative_intensity": null, "raman_active": false, "kinetic_energy": "K 86%"}, {"frequency_cm-1": 133, "symmetry": "Eu (⊥ c)", "relative_intensity": 61, "raman_active": false, "kinetic_energy": "Br 37%, K 32%, Cd 31%", "motion": "stretches Cd–Br antisymmetrically"}, {"frequency_cm-1": 138, "symmetry": "Eg", "relative_intensity": null, "raman_active": true, "kinetic_energy": "K 63%, Br 37%"}, {"frequency_cm-1": 141, "symmetry": "A1u", "relative_intensity": null, "raman_active": false, "kinetic_energy": "Br 61%, Cd 39%", "motion": "stretches Cd–Br antisymmetrically"}, {"frequency_cm-1": 143, "symmetry": "A2g", "relative_intensity": null, "raman_active": false, "kinetic_energy": "Br 95%", "motion": "stretches Cd–Br symmetrically"}, {"frequency_cm-1": 146, "symmetry": "A1g", "relative_intensity": null, "raman_active": true, "kinetic_energy": "Br 99%", "motion": "stretches Cd–Br symmetrically"}, {"frequency_cm-1": 147, "symmetry": "Eu (⊥ c)", "relative_intensity": 12, "raman_active": false, "kinetic_energy": "Br 37%, Cd 34%, K 29%", "motion": "stretches Cd–Br antisymmetrically"}, {"frequency_cm-1": 168, "symmetry": "A2g", "relative_intensity": null, "raman_active": false, "kinetic_energy": "K 88%"}, {"frequency_cm-1": 169, "symmetry": "A2u (∥ c)", "relative_intensity": 11, "raman_active": false, "kinetic_energy": "K 76%, Br 16%"}]}, "ground_state": {"method": "r²SCAN+rVV10", "program": "dft", "energy_above_hull_meV_per_atom": 0, "magnetic_order": "none"}, "notes_on_the_results": {"notes": ["The second strongest line, at 126 cm⁻¹, is 94% as strong as the strongest, so a small error could make them change places.", "The Born charges, as means over directions and each element's atoms, are 1.17 for K, 2.33 for Cd and −1.17 for Br. A line's dipole needn't follow from the mean Born charges, since their principal values run from 0.92 to 1.43 for K and from −1.56 to −0.96 for Br."]}, "run_times": {"this_property": ["r²SCAN+rVV10 finite-difference Γ-point phonons with their ground state (22 atoms, 3×3×3 k-mesh): 90 s on 16 vCPUs (AMD EPYC).", "r²SCAN DFPT permittivity and Born charges with their ground state (22 atoms, 3×3×3 k-mesh, further k-points of its own for the field's response): 22 s on 16 vCPUs (AMD EPYC).", "Together these used 30 vCPU-minutes."]}}